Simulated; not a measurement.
{"formula": "Cu5AgAu2", "space_group": "Pbam", "property": "relaxed structure and formation energy", "method": {"name": "r²SCAN", "program": "our DFT code", "known_error": "On alloys and other crystals with few anions or none in our tests, it missed measured formation enthalpies by 0.05 eV per atom and volumes by 1.5% on average. Its competing phases and elements may have used any of our builds. Put on one zero, their energies agreed within 0.13 meV per atom in nine of ten, but about one magnetic run in fifty ended in another state."}, "notes": ["A learned potential took the relaxation's first steps, and DFT finished it. No distortion of lower symmetry was looked for, except any that an order of spins or orbitals brings, so the crystal may be unstable against one.", "The values with spin–orbit coupling rest on a further run, with no atom moved. All the others leave it out. In our tests on six compounds, our DFT code and VASP differed by 0.01 eV per atom on average in the coupling's effect on the formation energy.", "The hull is built from a list of measured and predicted phases of these elements, in the same method. Most of those were relaxed by a learned potential and then loosely by DFT, which in a few left the potential's cell as it was.", "In our tests the cohesive energies of 22 transition metals missed by 0.4 eV per atom on average, and a compound carries its elements' errors in proportion.", "The states at the Fermi level are averaged over about 0.1 eV.", "A label such as Cu1 counts that element's sites, in the structure's order.", "The formation energy is relative to fcc Cu, fcc Ag and fcc Au.", "Our list of phases has no other structure of this formula, so none was compared."], "values": {"formation_energy_eV_per_atom": -0.007, "energy_above_hull_meV_per_atom": 37, "cohesive_energy_eV_per_atom": 3.66, "band_gap_eV": 0.0, "states_at_fermi_level_per_eV_per_atom": 0.27, "unenhanced_sommerfeld_coefficient_mJ_per_K2_per_mol_of_atoms": 0.64, "density_g_per_cm3": 12.37, "volume_Å3_per_atom": 13.76, "magnetic_order": "none", "formation_energy_with_spin_orbit_eV_per_atom": -0.017, "band_gap_with_spin_orbit_eV": 0.0, "states_at_fermi_level_with_spin_orbit_per_eV_per_atom": 0.28, "dimensions_of_bonding": 3, "is_polar": false, "nearest_neighbours_Å": {"Cu–Au": 2.6, "Cu–Cu": 2.61, "Cu–Ag": 2.67}, "neighbours": {"Cu1": "6 Cu (2 at 2.61 and 4 at 2.73 Å), 2 Ag at 2.67 Å and 4 Au at 2.68 Å [cuboctahedron]", "Cu2": "7 Cu at 2.61 to 2.77 Å, 4 Au (2 at 2.65 and 2 at 2.69 Å) and 1 Ag at 2.73 Å [cuboctahedron]", "Cu3": "4 Au at 2.60 to 2.74 Å, 6 Cu (2 at 2.63, 2 at 2.73 and 2 at 2.77 Å) and 2 Ag at 2.67 Å [cuboctahedron]", "Ag": "8 Cu (6 at 2.67 and 2 at 2.73 Å) and 4 Au at 2.79 Å [cuboctahedron]", "Au": "10 Cu at 2.60 to 2.74 Å and 2 Ag at 2.79 Å [cuboctahedron]"}, "shortest_distances_of_other_pairs_Å": {"Au–Au": 3.69, "Ag–Ag": 3.86}, "lowest_mixture_of_other_formulas": [{"formula": "Cu3Au", "space_group": "Pm-3m", "share_of_atoms": 0.833, "formation_energy_eV_per_atom": -0.041, "structure_is_from": "the Materials Project"}, {"formula": "Ag3Au", "space_group": "Pm-3m", "share_of_atoms": 0.167, "formation_energy_eV_per_atom": -0.059, "structure_is_from": "the Materials Project"}], "energy_above_that_mixture_meV_per_atom": 37}, "structure": {"cell": {"a": 5.348, "b": 10.667, "c": 3.858}, "sites": [["Cu", "2a", 0, 0, 0], ["Cu", "4g", 0.0258, 0.2441, 0], ["Cu", "4h", 0.2394, 0.6252, 0.5], ["Ag", "2c", 0, 0.5, 0], ["Au", "4h", 0.2288, 0.8692, 0.5]], "relaxed_in": "r²SCAN", "before_relaxation": {"source": "a calculated one from the Alexandria database", "space_group": "Pbam", "cell": {"a": 5.468, "b": 10.874, "c": 3.857}, "sites": [["Cu", "2a", 0, 0, 0], ["Cu", "4g", 0.0223, 0.2451, 0], ["Cu", "4h", 0.2417, 0.6259, 0.5], ["Ag", "2c", 0, 0.5, 0], ["Au", "4h", 0.2295, 0.8692, 0.5]]}}, "notes_on_the_results": {"notes": ["No lower state came from starting with parallel spins.", "Its electrons could fill whole bands, but these overlap the next by at least 1.66 eV."]}, "run_times": {"relaxation_and_ground_state": ["The learned potential PET-MAD, first guess at the structure, which DFT may not use (16 atoms): 16 s on 4 vCPUs (AMD EPYC).", "Our DFT code, r²SCAN single point, 2 runs (16 atoms): 34 s (140 k-points, light settings) and 38 s (48 k-points, spin-polarised) on 4 vCPUs (Intel Xeon).", "Our DFT code, r²SCAN single point, 3 runs (16 atoms): from 16 s (140 k-points, spin-polarised, light settings) to 24 s (420 k-points) on 16 vCPUs (Intel Xeon), summing to 56 s.", "Our DFT code, r²SCAN relaxation (16 atoms, 180 k-points, 6 steps): 34 s on 16 vCPUs (Intel Xeon).", "Our DFT code, r²SCAN single point with band energies (16 atoms, 210 k-points, bands at 202 k-points): 50 s on 16 vCPUs (Intel Xeon).", "Our DFT code, r²SCAN single point with density of states (16 atoms, 108 k-points, 864-point k-mesh for the density of states): 43 s on 16 vCPUs (Intel Xeon).", "Our DFT code, r²SCAN+SOC single point with density of states (16 atoms, 108 k-points, 864-point k-mesh for the density of states): 3.2 min on 16 vCPUs (Intel Xeon).", "Together these used 1.8 vCPU-hours."]}}